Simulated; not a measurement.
{"formula": "CeCuNTe", "space_group": "P4/nmm", "property": "refractive index and optical absorption", "method": {"name": "r²SCAN by independent particles, moved to HSE06's gap, without excitons, local fields, phonons or spin–orbit coupling", "program": "dft", "known_error": "In our tests on 54 crystals with direct gaps over 1.2 eV, it missed the refractive index measured below the gap by 3% on average, while Abbe numbers were about a quarter too high, and absorption near the edge was often only half the measured."}, "notes": ["The onsets share the error of HSE06's gap. In our three tests on gaps that end in an empty f level, HSE06 without spin–orbit coupling lay 0 to 1.1 eV above the measured optical gap.", "The remaining notes are on the crystal's structure and ground state.", "The ground state's two gaps alone don't show whether spin–orbit coupling has inverted the bands.", "r²SCAN puts Cu's and Ag's filled d levels too high, so such a compound's gap is typically 0.6 to 1.1 eV too narrow, and can close.", "With spin–orbit coupling a gap in r²SCAN is usually too narrow, unless the bands are inverted, so it needn't be nearer the real one than the gap without."], "caution": "Some of these results are doubtful; see the notes after them.", "values": {"refractive_index_at_long_wavelengths": 3.95, "electronic_permittivity": 15.6, "refractive_index_at_589_nm": 3.69, "refractive_index_at_589_nm_by_polarisation": {"across c": 3.62, "along c": 3.83}, "birefringence_at_long_wavelengths": 0.013, "birefringence_at_589_nm": 0.205, "abbe_number": null, "onset_of_direct_absorption_at_1_per_μm_eV": 0.86, "onset_above_band_gap_eV": 0.05, "onset_of_direct_absorption_at_10_per_μm_eV": 1.13, "direct_absorption_at_589_nm_per_μm": 48, "efficiency_of_an_ideal_solar_cell_0.5_μm_thick_by_direct_absorption_percent": 25.3}, "structure": {"origin_choice": 2, "cell": {"a": 4.052, "c": 9.425}, "sites": [["Ce", "2c", 0.25, 0.25, 0.3848], ["Cu", "2a", 0.75, 0.25, 0], ["N", "2b", 0.75, 0.25, 0.5], ["Te", "2c", 0.25, 0.25, 0.8211]], "relaxed_in": "r²SCAN", "starting_structure": "a calculated one, made by putting other elements into a structure from the Materials Project or the Crystallography Open Database and relaxing it with the learned potential PET-OMat"}, "ground_state": {"method": "r²SCAN", "program": "dft", "energy_above_hull_meV_per_atom": 2, "magnetic_order": "none"}, "notes_on_the_results": {"notes": ["Every transition is moved up by 0.54 eV, which makes the least direct gap 0.82 eV, as in HSE06. That is also its band gap, to within 0.02 eV.", "The transition across r²SCAN's least direct gap, at Γ, is weak: its Kane energy 2|p|²/m is 0.11 eV, as a mean over polarisations (0.17 across c and 0.00 along c). That is summed over the 2 transitions within about 0.03 eV of the lowest. The first transition at that point whose mean Kane energy is 1 eV or more lies 2.53 eV higher.", "Some polarisation reaches 1 per μm at 0.84 eV, and at 1.02 eV all of them do, a spread of 0.18 eV. By axis, it is first reached at 0.84 eV across c and 1.02 eV along c.", "Up to 8 eV, the mean ε₂, smoothed by 0.1 eV, has peaks of 16 at 2.1 eV, 13 at 5.0 eV and 8.7 at 7.3 eV.", "Light of 589 nm lies above the direct gap, so the index there is the real part of a complex one, which we haven't tested and which can change fast with the wavelength. The mean index doesn't rise from 656 nm to 486, where it is 4.28 and 2.54, so it has no Abbe number.", "Sunlight (AM1.5G) offers 54.0 mA/cm² above the band gap of 0.81 eV, of which a film 500 nm thick on a mirror, with no reflection at its front, absorbs 52.5. With only the radiative loss of a perfect absorber with that gap, a film's efficiency would be 25.3%. That is as uncertain as the absorption near the edge.", "The shift exceeds the gap that it corrects, so the strength of the absorption near the edge is uncertain. If p, d or f levels of Te form a band edge, spin–orbit coupling mixes them, which can brighten a weak or forbidden transition, though not one that parity forbids, and can shrink the spread between polarisations. r²SCAN misplaces the f levels of Ce, so the transitions from or to them are unreliable.", "Spin–orbit coupling, which is left out, narrows the least direct gap by 0.29 eV, and may move the onsets by as much. A solar cell's efficiency could be far from this one."]}, "run_times": {"this_property": ["HSE06 single point with band energies, 2 runs (8 atoms, 147 k-points): 1.9 min (bands at 5 k-points) and 1.9 min (bands at 7 k-points) on 16 vCPUs (AMD EPYC).", "HSE06 single point (8 atoms, 147 k-points): 37 s on 16 vCPUs (AMD EPYC).", "r²SCAN single point with independent-particle optics (8 atoms, 196 k-points, 98-point k-mesh for the optics, 107 bands, k·p interpolation between the k-points): 38 s on 4 vCPUs (AMD EPYC).", "r²SCAN single point with independent-particle optics (8 atoms, 196 k-points, 1 k-point for the optics, 35 empty bands): 18 s on 4 vCPUs (AMD EPYC).", "Together these used 76 vCPU-minutes."]}}